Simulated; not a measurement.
{"subject": "Diffusion of Ni in place of Co, with one Co vacancy, along the Σ11 (113)[1-10] symmetric tilt boundary of CoSi2 (fluorite)", "series": ["Vacancies, alone or with a guest, diffusing along the Σ11 (113)[1-10] symmetric tilt boundary of CoSi2 (fluorite), in which the moving element changes", "Diffusion of Ni in place of Co, with one Co vacancy, along grain boundaries of CoSi2 (fluorite), in which the boundary changes"], "method": "Plane-wave PAW r²SCAN, at a cutoff of 510 eV, with no spin–orbit coupling, zero-point energy, tunnelling or entropy. The periodic cell has 180 sites and one defect, 8.4 Å from its images. Its size is fixed, as are the atoms at its second boundary, 12.1 Å away. The perfect crystal's cell has 96 sites, and meshes that are about as dense. A learned potential proposed the defect's forms and the hops between them, some of several atoms at once, within about 4.5 Å of the boundary. An optimiser of ours then relaxed on r²SCAN's forces the forms that might be lowest, and the forms and saddles of the lowest routes, aiming at 0.03 eV/Å, on 4 k-points and with a Gaussian smearing of 0.25 eV. It passed by those of the host's hops that the potential, corrected by the case's DFT results, put about 0.3 eV or more under their route's top. For some lesser hop it found only a path that stays under the route's top, and no saddle. Hops in which atoms pass from site to site in a ring round the cell, or that take an antisite about half its width from the rest of the defect, were left out. Each relaxed hop was traced from end to end, in steps that move no atom by more than about 1 Å, so a short one may have no points but its ends and its top. No frequencies were calculated. Each energy is a single point on 25 k-points, with a search for lower electronic states, extrapolated from a smearing of 0.15 eV. There the program solves a few k-points and interpolates to the rest, and the search's trials take a coarser mesh. The other methods are such single points on r²SCAN's deciding structures, on 25 k-points, scaled to their own volume of CoSi2: PBEsol (390 eV, lengths × 0.9993) and RPBE (390 eV, lengths × 1.0144). Lengths, charges and moments are r²SCAN's. A route is a chain of hops that carries Ni on without end, at least partly along the named direction, and its migration barrier is its highest point over that defect's lowest form. A guest and its vacancy or extra atom travel together, within about half the cell's width, so routes on which they part are left out. Of the host's atoms only Co was sent from site to site, so forms and routes with antisites weren't sought, though any that turned up count. They could raise or lower the barrier. Each migration barrier counts from the lowest state in its own cell, so where the boundary binds the mover it can have a higher one than the crystal and still carry more.", "known_errors": "In random cases without a gap, a second search, twice as hard and on another potential, changed the easiest direction's value by 0.03 eV on average (2% of the mean value), and by over 0.1 eV in 4 of 32, and the other direction's by 0.02 eV on average (1% of the mean value), and by over 0.1 eV in 3 of 32. In tests, mostly of metals' grain boundaries, a new search in a cell of about twice the area changed the easiest direction's value by 0.15 eV on average (8% of the mean value), and by over 0.1 eV in 7 of 12, and the other direction's by 0.13 eV on average (6% of the mean value), and by over 0.1 eV in 3 of 11. One ordered boundary or interface at 0 K isn't a real one, which is more disordered and has many routes. ", "lab_check": "Too few measurements could be compared to pass or fail our migration barriers in conducting compounds. The mean error of r²SCAN was 1.56 eV for 3 loosely measured activation energies of guests in films of TiN (205% of their size, with all of ours too high). Such measurements disagree widely, and a film may have open gaps between its grains.", "clean_boundary": {"method": "r²SCAN", "crystal": "fluorite", "sigma": 11, "disorientation_deg": 50.48, "energy_J_m2": 1.024, "excess_volume_A": 0.06, "roomiest_hole_radius_A": 2.29, "roomiest_hole_radius_in_the_bulk_A": 2.3, "repeat_in_coincidence_cells": 2, "found_by": "A search of 2,272 trials on interatomic potentials, ranked by the learned PET-MAD, varied the grains' slide, the boundary's number of atoms and its repeat, at the crystal's composition. r²SCAN relaxed the lowest candidates, and this is the lowest of those that ended soundly, or the simplest that ties with it."}, "doubts": ["At the boundary a lone Co vacancy's lowest route passes through antisites in r²SCAN. Those weren't sought systematically beside the guest, so the guest's barrier may be too high, and its values don't compare with that vacancy's.", "Some of these results are doubtful; see the notes after them."], "in_the_perfect_crystal": [{"defect": "Ni in place of Co, with one Co vacancy", "searched": {"PET-MAD": {"starts": 108, "forms": 36, "paths": 276}, "r²SCAN": {"forms": 8, "paths": 6, "further_tops_looked_at": 6}}, "forms": [{"form": "A", "Ni": {"neighbours_A": {"Si": [2.31, 2.31, 2.32, 2.32, 2.33, 2.33, 2.34, 2.34]}, "next_atom_beyond_those_A": 3.75, "Voronoi_volume_A3": 10.9, "from_the_nearest_Co_site_A": 0.0, "Bader_charge_e": -1.14, "moment_muB": 0.0}, "emptiest_Co_site_before_it_was_emptied": {"neighbours_A": {"Si": [2.3, 2.3, 2.3, 2.3, 2.3, 2.3, 2.3, 2.3]}, "next_atom_beyond_those_A": 3.76, "Voronoi_volume_A3": 10.6}, "nearest_atom_to_that_site_now_A": 2.27, "Ni_to_that_A": 6.51, "over_the_lowest_form_eV": {"r²SCAN": 0.0}}, {"form": "B", "Ni": {"neighbours_A": {"Si": [2.32, 2.32, 2.32, 2.33, 2.33, 2.33, 2.33, 2.33]}, "next_atom_beyond_those_A": 3.75, "Voronoi_volume_A3": 10.9, "from_the_nearest_Co_site_A": 0.0, "Bader_charge_e": -1.14, "moment_muB": -0.0}, "emptiest_Co_site_before_it_was_emptied": {"neighbours_A": {"Si": [2.3, 2.3, 2.3, 2.3, 2.3, 2.3, 2.3, 2.3]}, "next_atom_beyond_those_A": 3.76, "Voronoi_volume_A3": 10.6}, "nearest_atom_to_that_site_now_A": 2.27, "Ni_to_that_A": 5.32, "over_the_lowest_form_eV": {"r²SCAN": 0.01}}, {"form": "C", "Ni": {"neighbours_A": {"Si": [2.33, 2.33, 2.33, 2.33, 2.33, 2.33, 2.33, 2.34]}, "next_atom_beyond_those_A": 3.75, "Voronoi_volume_A3": 11.0, "from_the_nearest_Co_site_A": 0.0, "Bader_charge_e": -1.11, "moment_muB": 0.0}, "emptiest_Co_site_before_it_was_emptied": {"neighbours_A": {"Si": [2.3, 2.3, 2.3, 2.3, 2.3, 2.3, 2.3, 2.3]}, "next_atom_beyond_those_A": 3.76, "Voronoi_volume_A3": 10.6}, "nearest_atom_to_that_site_now_A": 2.27, "Ni_to_that_A": 7.52, "over_the_lowest_form_eV": {"r²SCAN": 0.03}}, {"form": "D", "Ni": {"neighbours_A": {"Si": [2.31, 2.31, 2.33, 2.33, 2.33, 2.33, 2.34, 2.34]}, "next_atom_beyond_those_A": 3.71, "Voronoi_volume_A3": 10.9, "from_the_nearest_Co_site_A": 0.02, "Bader_charge_e": -1.07, "moment_muB": 0.0}, "emptiest_Co_site_before_it_was_emptied": {"neighbours_A": {"Si": [2.3, 2.3, 2.3, 2.3, 2.3, 2.3, 2.3, 2.3]}, "next_atom_beyond_those_A": 3.76, "Voronoi_volume_A3": 10.6}, "nearest_atom_to_that_site_now_A": 2.23, "Ni_to_that_A": 3.74, "over_the_lowest_form_eV": {"r²SCAN": 0.05}}, {"form": "E", "Ni": {"neighbours_A": {"Si": [2.31, 2.32, 2.32, 2.32, 2.33, 2.33, 2.33, 2.33]}, "next_atom_beyond_those_A": 3.72, "Voronoi_volume_A3": 10.9, "from_the_nearest_Co_site_A": 0.02, "Bader_charge_e": -1.14, "moment_muB": 0.0}, "emptiest_Co_site_before_it_was_emptied": {"neighbours_A": {"Si": [2.3, 2.3, 2.3, 2.3, 2.3, 2.3, 2.3, 2.3]}, "next_atom_beyond_those_A": 3.76, "Voronoi_volume_A3": 10.6}, "nearest_atom_to_that_site_now_A": 2.25, "Ni_to_that_A": 5.31, "host_atoms_well_off_their_sites": 1, "over_the_lowest_form_eV": {"r²SCAN": 1.48}}, {"form": "F", "Ni": {"neighbours_A": {"Si": [2.42, 2.42, 2.42, 2.42, 2.42, 2.42, 2.42, 2.42], "Co": [2.54, 2.54, 2.54, 2.54]}, "next_atom_beyond_those_A": 4.36, "Voronoi_volume_A3": 10.7, "from_the_nearest_Co_site_A": 2.66, "Bader_charge_e": -0.23, "moment_muB": -0.0}, "emptiest_Co_site_before_it_was_emptied": {"neighbours_A": {"Si": [2.3, 2.3, 2.3, 2.3, 2.3, 2.3, 2.3, 2.3]}, "next_atom_beyond_those_A": 3.76, "Voronoi_volume_A3": 10.6}, "nearest_atom_to_that_site_now_A": 2.26, "Ni_to_that_A": 2.66, "over_the_lowest_form_eV": {"r²SCAN": 1.88}}], "main_hops": [{"hop": 1, "between_forms": ["F", "B"], "atoms_that_move_A": [["Ni", 2.66]], "Ni_at_the_top": {"neighbours_A": {"Si": [2.18, 2.18, 2.18, 2.18]}, "next_atom_beyond_those_A": 2.83, "Voronoi_volume_A3": 13.5, "Bader_charge_e": -0.69, "moment_muB": 0.0}, "top_over_its_two_ends_eV": {"r²SCAN": [0.65, 2.53]}, "top_over_the_lowest_form_eV": {"r²SCAN": 2.54}}, {"hop": 2, "between_forms": ["A", "one that isn't listed"], "atoms_that_move_A": [["Co", 2.56]], "Co_at_the_top": {"neighbours_A": {"Si": [2.14, 2.14, 2.17, 2.17]}, "next_atom_beyond_those_A": 2.74, "Voronoi_volume_A3": 13.2, "Bader_charge_e": -0.86, "moment_muB": -0.0}, "top_over_the_lowest_form_eV": {"r²SCAN": 2.66}}, {"hop": 3, "between_forms": ["C", "one that isn't listed"], "atoms_that_move_A": [["Co", 2.55]], "Co_at_the_top": {"neighbours_A": {"Si": [2.14, 2.14, 2.16, 2.17]}, "next_atom_beyond_those_A": 2.74, "Voronoi_volume_A3": 13.2, "Bader_charge_e": -0.86, "moment_muB": -0.0}, "top_over_the_lowest_form_eV": {"r²SCAN": 2.67}}, {"hop": 4, "between_forms": ["B", "E"], "atoms_that_move_A": [["Co", 2.55]], "Co_at_the_top": {"neighbours_A": {"Si": [2.13, 2.13, 2.16, 2.17]}, "next_atom_beyond_those_A": 2.74, "Voronoi_volume_A3": 13.3, "Bader_charge_e": -0.87, "moment_muB": -0.0}, "top_over_its_two_ends_eV": {"r²SCAN": [2.67, 1.19]}, "top_over_the_lowest_form_eV": {"r²SCAN": 2.68}}, {"hop": 5, "between_forms": ["E", "A"], "atoms_that_move_A": [["Co", 2.56]], "Co_at_the_top": {"neighbours_A": {"Si": [2.13, 2.13, 2.16, 2.16]}, "next_atom_beyond_those_A": 2.75, "Voronoi_volume_A3": 13.2, "Bader_charge_e": -0.87, "moment_muB": 0.0}, "top_over_its_two_ends_eV": {"r²SCAN": [1.23, 2.71]}, "top_over_the_lowest_form_eV": {"r²SCAN": 2.71}}], "lowest_route_in_any_direction": {"hops_in_a_repeat": 14, "repeat_A": 5.32, "highest_hop": 5, "migration_barrier_eV": {"r²SCAN": 2.71, "PBEsol": 2.64, "RPBE": 2.39}}}], "at_the_boundary": [{"defect": "Ni in place of Co, with one Co vacancy", "searched": {"PET-MAD": {"starts": 649, "forms": 455, "paths": 373}, "r²SCAN": {"forms": 51, "paths": 18, "further_tops_looked_at": 5}}, "forms": [{"form": "A", "Ni": {"height_A": 3.46, "neighbours_A": {"Si": [2.31, 2.31, 2.34, 2.34, 2.34, 2.35, 2.36, 2.39]}, "next_atom_beyond_those_A": 3.62, "Voronoi_volume_A3": 11.2, "from_the_nearest_Co_site_A": 0.05, "moment_muB": 0.0}, "emptiest_Co_site_before_it_was_emptied": {"height_A": 1.31, "neighbours_A": {"Si": [2.29, 2.31, 2.32, 2.34, 2.35, 2.39, 2.47], "Co": [2.54, 2.62, 2.64, 2.73, 2.73]}, "next_atom_beyond_those_A": 3.49, "Voronoi_volume_A3": 10.9}, "nearest_atom_to_that_site_now_A": 2.13, "Ni_to_that_A": 4.89, "over_the_lowest_form_eV": {"r²SCAN": 0.0}}, {"form": "B", "Ni": {"height_A": 3.53, "neighbours_A": {"Si": [2.3, 2.31, 2.34, 2.34, 2.35, 2.36, 2.36, 2.39]}, "next_atom_beyond_those_A": 3.64, "Voronoi_volume_A3": 11.2, "from_the_nearest_Co_site_A": 0.05, "moment_muB": 0.0}, "emptiest_Co_site_before_it_was_emptied": {"height_A": 1.31, "neighbours_A": {"Si": [2.29, 2.31, 2.32, 2.34, 2.35, 2.39, 2.47], "Co": [2.54, 2.62, 2.64, 2.73, 2.73]}, "next_atom_beyond_those_A": 3.49, "Voronoi_volume_A3": 10.9}, "nearest_atom_to_that_site_now_A": 2.12, "Ni_to_that_A": 2.49, "over_the_lowest_form_eV": {"r²SCAN": 0.02}}, {"form": "C", "Ni": {"height_A": 3.47, "neighbours_A": {"Si": [2.29, 2.32, 2.33, 2.33, 2.35, 2.36, 2.36, 2.39]}, "next_atom_beyond_those_A": 3.68, "Voronoi_volume_A3": 11.1, "from_the_nearest_Co_site_A": 0.04, "moment_muB": -0.0}, "emptiest_Co_site_before_it_was_emptied": {"height_A": 1.31, "neighbours_A": {"Si": [2.29, 2.31, 2.32, 2.34, 2.35, 2.39, 2.47], "Co": [2.54, 2.62, 2.64, 2.73, 2.73]}, "next_atom_beyond_those_A": 3.49, "Voronoi_volume_A3": 10.9}, "nearest_atom_to_that_site_now_A": 2.13, "Ni_to_that_A": 7.29, "over_the_lowest_form_eV": {"r²SCAN": 0.05}}, {"form": "D", "Ni": {"height_A": 0.04, "neighbours_A": {"Si": [2.42, 2.42, 2.43, 2.46, 2.52, 2.54, 2.57, 2.68, 2.68], "Co": [2.69]}, "next_atom_beyond_those_A": 3.9, "Voronoi_volume_A3": 12.9, "from_the_nearest_Co_site_A": 0.1, "moment_muB": 0.0}, "emptiest_Co_site_before_it_was_emptied": {"height_A": 0.03, "neighbours_A": {"Si": [2.37, 2.4, 2.43, 2.45, 2.46, 2.49, 2.52, 2.56, 2.58], "Co": [2.73]}, "next_atom_beyond_those_A": 3.63, "Voronoi_volume_A3": 12.2}, "nearest_atom_to_that_site_now_A": 2.32, "Ni_to_that_A": 3.54, "over_the_lowest_form_eV": {"r²SCAN": 2.05}}, {"form": "E", "Ni": {"height_A": 2.08, "neighbours_A": {"Si": [2.21, 2.23, 2.34, 2.35, 2.37, 2.38, 2.38, 2.47], "Co": [2.66]}, "next_atom_beyond_those_A": 3.6, "Voronoi_volume_A3": 10.8, "from_the_nearest_Co_site_A": 0.04, "moment_muB": 0.01}, "emptiest_Co_site_before_it_was_emptied": {"height_A": 3.57, "neighbours_A": {"Si": [2.27, 2.32, 2.32, 2.32, 2.32, 2.34, 2.36, 2.36], "Co": [2.54]}, "next_atom_beyond_those_A": 3.7, "Voronoi_volume_A3": 10.6}, "nearest_atom_to_that_site_now_A": 2.29, "Ni_to_that_A": 3.78, "over_the_lowest_form_eV": {"r²SCAN": 2.12}}, {"form": "F", "Ni": {"height_A": 1.28, "neighbours_A": {"Si": [2.28, 2.36, 2.37, 2.38, 2.4, 2.41, 2.41], "Co": [2.55, 2.6, 2.71, 2.86]}, "next_atom_beyond_those_A": 3.4, "Voronoi_volume_A3": 11.6, "from_the_nearest_Co_site_A": 0.08, "moment_muB": 0.0}, "emptiest_Co_site_before_it_was_emptied": {"height_A": 2.07, "neighbours_A": {"Si": [2.2, 2.21, 2.31, 2.33, 2.34, 2.35, 2.37, 2.44], "Co": [2.64]}, "next_atom_beyond_those_A": 3.65, "Voronoi_volume_A3": 10.5}, "nearest_atom_to_that_site_now_A": 1.97, "Ni_to_that_A": 2.58, "over_the_lowest_form_eV": {"r²SCAN": 2.13}}, {"form": "G", "Ni": {"height_A": 0.0, "neighbours_A": {"Si": [2.4, 2.4, 2.41, 2.47, 2.52, 2.54, 2.62, 2.63, 2.67], "Co": [2.68]}, "next_atom_beyond_those_A": 3.89, "Voronoi_volume_A3": 12.8, "from_the_nearest_Co_site_A": 0.13, "moment_muB": 0.01}, "emptiest_Co_site_before_it_was_emptied": {"height_A": 0.07, "neighbours_A": {"Si": [2.4, 2.42, 2.42, 2.43, 2.44, 2.46, 2.53, 2.55, 2.64], "Co": [2.73]}, "next_atom_beyond_those_A": 3.63, "Voronoi_volume_A3": 12.2}, "nearest_atom_to_that_site_now_A": 2.32, "Ni_to_that_A": 3.51, "over_the_lowest_form_eV": {"r²SCAN": 2.22}}, {"form": "H", "Ni": {"height_A": 1.23, "neighbours_A": {"Si": [2.3, 2.34, 2.36, 2.37, 2.44, 2.48, 2.51], "Co": [2.56, 2.68, 2.71, 2.73]}, "next_atom_beyond_those_A": 3.35, "Voronoi_volume_A3": 11.7, "from_the_nearest_Co_site_A": 0.14, "moment_muB": -0.0}, "emptiest_Co_site_before_it_was_emptied": {"height_A": 2.07, "neighbours_A": {"Si": [2.2, 2.21, 2.31, 2.33, 2.34, 2.35, 2.37, 2.44], "Co": [2.64]}, "next_atom_beyond_those_A": 3.65, "Voronoi_volume_A3": 10.5}, "nearest_atom_to_that_site_now_A": 1.95, "Ni_to_that_A": 2.75, "host_atoms_well_off_their_sites": 1, "over_the_lowest_form_eV": {"r²SCAN": 3.4}}, {"form": "I", "Ni": {"height_A": 4.39, "neighbours_A": {"Si": [2.28, 2.33, 2.34, 2.44, 2.47, 2.48, 2.51, 2.52], "Co": [2.57, 2.58, 2.63, 2.64]}, "next_atom_beyond_those_A": 3.64, "Voronoi_volume_A3": 11.0, "from_the_nearest_Co_site_A": 2.58, "moment_muB": 0.0}, "emptiest_Co_site_before_it_was_emptied": {"height_A": 2.07, "neighbours_A": {"Si": [2.2, 2.21, 2.31, 2.33, 2.34, 2.35, 2.37, 2.44], "Co": [2.64]}, "next_atom_beyond_those_A": 3.65, "Voronoi_volume_A3": 10.5}, "nearest_atom_to_that_site_now_A": 1.96, "Ni_to_that_A": 2.58, "over_the_lowest_form_eV": {"r²SCAN": 4.08}}], "main_hops": [{"hop": 1, "between_forms": ["D", "G"], "atoms_that_move_A": [["Ni", 3.42]], "Ni_at_the_top": {"height_A": 0.88, "neighbours_A": {"Si": [2.12, 2.18, 2.2]}, "next_atom_beyond_those_A": 2.49, "Voronoi_volume_A3": 14.6, "moment_muB": 0.0}, "top_over_its_two_ends_eV": {"r²SCAN": [2.21, 2.05]}, "top_over_the_lowest_form_eV": {"r²SCAN": 4.26}}, {"hop": 2, "between_forms": ["one that isn't listed", "one that isn't listed"], "atoms_that_move_A": [["Co", 2.42]], "Co_at_the_top": {"height_A": 0.28, "neighbours_A": {"Si": [2.17, 2.22, 2.27, 2.34, 2.64]}, "next_atom_beyond_those_A": 3.02, "Voronoi_volume_A3": 15.0, "moment_muB": -0.0}, "top_over_the_lowest_form_eV": {"r²SCAN": 4.28}}, {"hop": 3, "between_forms": ["one that isn't listed", "one that isn't listed"], "atoms_that_move_A": [["Co", 2.49]], "Co_at_the_top": {"height_A": 0.25, "neighbours_A": {"Si": [2.19, 2.22, 2.28, 2.33, 2.65]}, "next_atom_beyond_those_A": 3.09, "Voronoi_volume_A3": 15.1, "moment_muB": 0.0}, "top_over_the_lowest_form_eV": {"r²SCAN": 4.28}}, {"hop": 4, "between_forms": ["E", "I"], "atoms_that_move_A": [["Ni", 2.58]], "Ni_at_the_top": {"height_A": 3.4, "neighbours_A": {"Si": [2.16, 2.19, 2.24, 2.25]}, "next_atom_beyond_those_A": 2.69, "Voronoi_volume_A3": 13.1, "moment_muB": 0.0}, "top_over_its_two_ends_eV": {"r²SCAN": [2.67, 0.71]}, "top_over_the_lowest_form_eV": {"r²SCAN": 4.8}}, {"hop": 5, "between_forms": ["H", "F"], "atoms_that_move_A": [["Co", 2.54]], "Co_at_the_top": {"height_A": 1.65, "neighbours_A": {"Si": [2.14, 2.18, 2.23, 2.28]}, "next_atom_beyond_those_A": 2.72, "Voronoi_volume_A3": 14.1, "moment_muB": 0.96}, "top_over_its_two_ends_eV": {"r²SCAN": [1.69, 2.95]}, "top_over_the_lowest_form_eV": {"r²SCAN": 5.09}}], "lowest_route_along_[1-10]": {"hops_in_a_repeat": 16, "repeat_A": {"[1-10]": 7.52, "[33-2]": 0.0}, "highest_hop": 3, "migration_barrier_eV": {"r²SCAN": 4.28, "PBEsol": 4.02, "RPBE": 3.65}}, "lowest_route_along_[33-2]": {"hops_in_a_repeat": 22, "repeat_A": {"[1-10]": 1.88, "[33-2]": 6.23}, "highest_hop": 5, "migration_barrier_eV": {"r²SCAN": 5.09, "PBEsol": 4.59, "RPBE": 4.31}}}], "result": {"in the perfect crystal": {"migration_barrier_eV": {"r²SCAN": 2.71, "PBEsol": 2.64, "RPBE": 2.39}}, "along [1-10]": {"migration_barrier_eV": {"r²SCAN": 4.28, "PBEsol": 4.02, "RPBE": 3.65}}, "along [33-2]": {"migration_barrier_eV": {"r²SCAN": 5.09, "PBEsol": 4.59, "RPBE": 4.31}}, "segregation_energy_eV_negative_if_bound": {"r²SCAN": -1.66, "PBEsol": -1.45, "RPBE": -1.44}, "easiest_top_over_the_lowest_state_in_the_perfect_crystal_eV": {"r²SCAN": 2.62, "PBEsol": 2.57, "RPBE": 2.21}, "easiest_direction_less_the_perfect_crystal_eV": {"r²SCAN": 1.57, "PBEsol": 1.38, "RPBE": 1.26}, "agreement": "The methods agree on the sign. In r²SCAN, PBEsol and RPBE the migration barrier is higher along the boundary. They span 0.31 eV, or 20% of the largest.", "with_the_segregation_energy_counted": {"about": "That difference plus the segregation energy is the change in the activation energy of the flux that this defect carries, while it's dilute and in equilibrium with the perfect crystal. A strongly bound one soon fills its sites, and then gains less. Another defect may carry more.", "easiest_direction_less_the_perfect_crystal_eV": {"r²SCAN": -0.09, "PBEsol": -0.07, "RPBE": -0.18}, "agreement": "The methods agree on the sign. In r²SCAN, PBEsol and RPBE that flux has a lower activation energy along the boundary. They span 0.11 eV, or 61% of the largest."}, "log10_rates": {"about": "The common logarithm of (kT/h) exp(−E/kT), per second, with that migration barrier as E. The prefactor is assumed, and entropies and correlation are left out, so it may be off by a few powers of ten. It's for a defect that is already there.", "at_100_C": {"easiest direction": {"r²SCAN": -44.9, "PBEsol": -41.4, "RPBE": -36.4, "spread": 8.5}, "perfect crystal": {"r²SCAN": -23.7, "PBEsol": -22.8, "RPBE": -19.4, "spread": 4.3}}, "at_400_C": {"easiest direction": {"r²SCAN": -18.9, "PBEsol": -17.0, "RPBE": -14.2, "spread": 4.7}, "perfect crystal": {"r²SCAN": -7.1, "PBEsol": -6.6, "RPBE": -4.7, "spread": 2.4}}}}, "structures": {"of": "Ni in place of Co, with one Co vacancy, at the boundary, relaxed in r²SCAN", "cell_A": [[9.3966, 6.233, 0.0], [-5.638, 6.233, 0.0], [0.0, 0.0, 24.167]], "boundary_at_z_A": 12.08, "symbols": "Si Si Si Si Si Si Si Si Si Si Si Si Si Si Si Si Si Si Si Si Co Co Co Co Co Co Si Si Si Si Si Si Si Si Si Si Si Si Si Si Si Si Si Si Si Si Si Si Si Si Si Si Si Si Si Si Si Si Si Si Si Si Si Si Si Si Si Si Si Si Si Si Si Si Si Si Si Si Si Si Si Si Si Si Si Si Si Si Si Si Si Si Si Si Si Si Si Si Si Si Si Si Si Si Si Si Si Si Si Si Si Si Si Si Si Si Si Si Si Si Si Si Si Si Si Si Co Co Co Co Co Co Co Co Co Co Co Co Co Co Co Co Co Co Co Co Co Co Co Co Co Co Co Co Co Co Co Co Co Co Co Co Co Co Co Co Co Co Co Co Co Co Co Co Co Co Co Co Ni", "lowest_form_A": [[5.77, 3.02, 0.04], [1.75, 3.0, 0.04], [3.74, 4.72, 1.1], [7.53, 4.78, 1.14], [3.75, 0.21, 1.38], [7.53, 0.15, 1.49], [1.9, 6.19, 22.57], [3.75, 0.09, 22.69], [7.52, 4.69, 23.04], [3.75, 4.53, 23.04], [7.65, 9.26, 0.04], [3.63, 9.23, 0.04], [5.62, 10.95, 1.1], [9.41, 11.02, 1.14], [5.63, 6.44, 1.38], [9.41, 6.39, 1.49], [3.78, 12.42, 22.57], [5.63, 6.33, 22.69], [9.4, 10.92, 23.04], [5.63, 10.76, 23.04], [7.51, 2.23, 22.85], [1.81, 0.6, 24.09], [5.7, 0.65, 24.14], [9.39, 8.46, 22.85], [3.69, 6.83, 24.09], [7.58, 6.89, 24.14], [5.64, 1.8, 2.29], [1.88, 1.76, 2.3], [3.77, 3.48, 3.28], [7.5, 3.48, 3.29], [1.88, 5.18, 4.06], [5.64, 5.19, 4.06], [1.88, 0.64, 4.74], [5.63, 0.64, 4.74], [3.76, 2.31, 5.56], [7.52, 2.31, 5.56], [1.88, 4.04, 6.46], [5.63, 4.04, 6.46], [3.75, 5.71, 7.28], [7.51, 5.71, 7.27], [7.52, 1.16, 7.97], [3.76, 1.16, 7.94], [1.89, 2.87, 8.74], [5.64, 2.86, 8.74], [7.44, 4.57, 9.68], [3.75, 4.54, 9.77], [7.52, -0.1, 10.6], [5.65, 6.12, 10.61], [1.88, 1.62, 10.91], [5.66, 1.64, 10.94], [3.8, 3.19, 12.05], [7.66, 3.22, 12.12], [5.63, 1.55, 13.18], [1.86, 1.57, 13.16], [5.68, 6.06, 13.49], [1.88, 6.06, 13.47], [3.78, 4.48, 14.31], [7.52, 4.47, 14.36], [5.64, 2.77, 15.36], [1.88, 2.76, 15.36], [7.52, 1.09, 16.15], [3.76, 1.07, 16.13], [7.52, 5.61, 16.8], [3.79, 5.61, 16.83], [5.64, 3.93, 17.63], [1.88, 3.92, 17.64], [7.52, 2.2, 18.52], [3.76, 2.19, 18.52], [5.64, 0.52, 19.33], [1.87, 0.52, 19.33], [1.87, 5.06, 20.04], [5.64, 5.06, 20.04], [7.51, 3.39, 20.76], [3.76, 3.35, 20.82], [1.95, 1.62, 21.76], [5.56, 1.65, 21.78], [7.52, 8.03, 2.29], [3.76, 8.0, 2.29], [5.65, 9.72, 3.28], [9.39, 9.72, 3.3], [3.76, 11.42, 4.06], [7.52, 11.42, 4.07], [3.76, 6.86, 4.72], [7.51, 6.88, 4.74], [5.64, 8.54, 5.55], [9.39, 8.55, 5.57], [3.76, 10.27, 6.44], [7.52, 10.27, 6.46], [5.64, 11.95, 7.26], [9.41, 11.95, 7.28], [9.4, 7.4, 7.94], [5.62, 7.4, 7.97], [3.76, 9.06, 8.68], [7.5, 9.11, 8.74], [9.4, 10.82, 9.76], [5.72, 10.82, 9.7], [9.38, 6.28, 10.5], [7.51, 12.37, 10.61], [3.76, 7.75, 10.96], [7.5, 7.89, 10.94], [5.49, 9.47, 12.11], [9.38, 9.47, 12.05], [7.54, 7.79, 13.18], [3.77, 7.7, 13.22], [7.48, 12.32, 13.46], [3.76, 12.37, 13.57], [5.64, 10.71, 14.35], [9.37, 10.76, 14.3], [7.51, 9.02, 15.36], [3.77, 9.0, 15.36], [9.4, 7.3, 16.11], [5.64, 7.3, 16.13], [9.37, 11.85, 16.81], [5.64, 11.83, 16.82], [7.51, 10.17, 17.62], [3.76, 10.16, 17.63], [9.4, 8.43, 18.51], [5.64, 8.43, 18.52], [7.53, 6.75, 19.33], [3.75, 6.75, 19.34], [3.76, 11.29, 20.04], [7.53, 11.29, 20.04], [9.39, 9.63, 20.75], [5.64, 9.59, 20.82], [3.83, 7.86, 21.76], [7.44, 7.88, 21.78], [5.64, 4.11, 2.03], [1.87, 4.04, 2.06], [3.76, 1.2, 3.46], [7.52, 1.21, 3.48], [3.76, 4.62, 5.27], [7.51, 4.62, 5.27], [1.88, 1.73, 6.75], [5.64, 1.74, 6.76], [5.61, 5.15, 8.54], [1.88, 5.15, 8.56], [7.56, 2.28, 10.01], [3.77, 2.23, 9.98], [7.6, 5.65, 12.04], [3.78, 5.58, 12.07], [3.74, 2.18, 14.11], [7.52, 2.16, 14.12], [5.63, 5.05, 15.54], [5.64, 1.63, 17.33], [1.88, 1.62, 17.33], [7.52, 4.51, 18.81], [3.75, 4.49, 18.84], [3.76, 1.06, 20.59], [7.52, 1.07, 20.59], [1.85, 3.91, 22.08], [5.66, 3.96, 22.09], [7.52, 10.34, 2.04], [3.75, 10.28, 2.06], [5.64, 7.43, 3.45], [9.4, 7.44, 3.49], [5.64, 10.85, 5.26], [9.4, 10.86, 5.28], [3.76, 7.96, 6.73], [7.51, 7.97, 6.76], [7.54, 11.39, 8.53], [3.76, 11.38, 8.51], [9.38, 8.53, 9.97], [5.6, 8.51, 10.01], [3.76, 10.24, 10.77], [9.39, 11.89, 12.04], [5.55, 11.89, 12.04], [5.64, 8.4, 14.11], [9.4, 8.48, 14.13], [7.52, 11.3, 15.52], [3.76, 11.28, 15.55], [7.52, 7.86, 17.33], [3.76, 7.86, 17.34], [9.4, 10.74, 18.79], [5.64, 10.72, 18.84], [5.64, 7.3, 20.59], [9.4, 7.31, 20.59], [3.73, 10.14, 22.08], [7.54, 10.2, 22.09], [1.88, 5.06, 15.54]], "top_of_the_easiest_route_A": [[5.77, 3.02, 0.04], [1.75, 3.0, 0.04], [3.74, 4.72, 1.1], [7.53, 4.78, 1.14], [3.75, 0.21, 1.38], [7.53, 0.15, 1.49], [1.9, 6.19, 22.57], [3.75, 0.09, 22.69], [7.52, 4.69, 23.04], [3.75, 4.53, 23.04], [7.65, 9.26, 0.04], [3.63, 9.23, 0.04], [5.62, 10.95, 1.1], [9.41, 11.02, 1.14], [5.63, 6.44, 1.38], [9.41, 6.39, 1.49], [3.78, 12.42, 22.57], [5.63, 6.33, 22.69], [9.4, 10.92, 23.04], [5.63, 10.76, 23.04], [7.51, 2.23, 22.85], [1.81, 0.6, 24.09], [5.7, 0.65, 24.14], [9.39, 8.46, 22.85], [3.69, 6.83, 24.09], [7.58, 6.89, 24.14], [5.64, 1.8, 2.28], [1.88, 1.77, 2.28], [3.77, 3.48, 3.26], [7.51, 3.49, 3.28], [1.88, 5.2, 4.04], [5.64, 5.21, 4.04], [1.89, 0.65, 4.72], [5.64, 0.66, 4.73], [3.77, 2.32, 5.53], [7.52, 2.33, 5.53], [1.88, 4.06, 6.42], [5.64, 4.05, 6.38], [3.75, 5.75, 7.19], [7.55, 5.76, 7.2], [7.52, 1.21, 7.94], [3.77, 1.21, 7.95], [1.89, 2.87, 8.66], [5.64, 2.9, 8.69], [7.44, 4.65, 9.65], [3.86, 4.59, 9.56], [7.5, 0.11, 10.42], [5.63, 6.35, 10.32], [1.9, 1.6, 10.95], [5.66, 1.73, 10.96], [4.1, 3.41, 12.1], [7.63, 3.3, 12.14], [5.66, 1.53, 13.2], [1.87, 1.56, 13.2], [5.62, 6.05, 13.64], [1.88, 6.11, 13.66], [3.74, 4.41, 14.56], [7.48, 4.44, 14.49], [5.64, 2.76, 15.4], [1.89, 2.76, 15.4], [7.51, 1.06, 16.16], [3.75, 1.06, 16.14], [7.52, 5.62, 16.86], [3.74, 5.6, 16.9], [5.62, 3.91, 17.69], [1.88, 3.91, 17.68], [7.51, 2.19, 18.53], [3.75, 2.18, 18.55], [5.64, 0.51, 19.34], [1.87, 0.51, 19.34], [1.86, 5.06, 20.05], [5.64, 5.06, 20.06], [7.51, 3.38, 20.77], [3.76, 3.34, 20.84], [1.95, 1.62, 21.77], [5.56, 1.64, 21.79], [7.52, 8.03, 2.28], [3.77, 8.0, 2.28], [5.65, 9.73, 3.27], [9.38, 9.73, 3.28], [3.77, 11.43, 4.04], [7.52, 11.44, 4.05], [3.77, 6.89, 4.72], [7.52, 6.9, 4.74], [5.65, 8.57, 5.54], [9.4, 8.57, 5.55], [3.76, 10.31, 6.42], [7.52, 10.32, 6.45], [5.64, 11.99, 7.24], [9.4, 11.98, 7.24], [9.41, 7.45, 7.95], [5.64, 7.47, 7.93], [3.77, 9.13, 8.66], [7.53, 9.17, 8.74], [9.35, 10.89, 9.68], [5.72, 10.9, 9.7], [9.4, 6.33, 10.46], [7.55, 12.42, 10.62], [3.75, 7.82, 10.96], [7.54, 7.94, 10.95], [5.46, 9.54, 12.11], [9.53, 9.54, 12.12], [7.55, 7.66, 13.18], [3.73, 7.6, 13.21], [7.51, 12.32, 13.46], [3.78, 12.41, 13.65], [5.64, 10.69, 14.37], [9.37, 10.75, 14.38], [7.5, 9.01, 15.34], [3.79, 8.98, 15.37], [9.4, 7.3, 16.13], [5.63, 7.3, 16.15], [9.36, 11.84, 16.83], [5.64, 11.83, 16.84], [7.51, 10.17, 17.63], [3.76, 10.15, 17.65], [9.39, 8.43, 18.52], [5.64, 8.42, 18.53], [7.52, 6.75, 19.33], [3.75, 6.74, 19.34], [3.76, 11.29, 20.05], [7.52, 11.29, 20.05], [9.38, 9.62, 20.77], [5.64, 9.58, 20.83], [3.83, 7.86, 21.77], [7.44, 7.88, 21.79], [5.64, 4.11, 2.03], [1.87, 4.04, 2.05], [3.77, 1.21, 3.44], [7.52, 1.22, 3.47], [3.76, 4.63, 5.22], [7.53, 4.64, 5.24], [1.89, 1.76, 6.72], [5.64, 1.76, 6.74], [5.65, 5.2, 8.39], [1.88, 5.17, 8.49], [7.54, 2.38, 9.97], [3.76, 2.31, 9.99], [5.94, 4.8, 11.84], [3.77, 2.18, 14.12], [7.54, 2.2, 14.16], [5.62, 5.04, 15.65], [1.85, 5.03, 15.62], [5.63, 1.62, 17.35], [1.88, 1.61, 17.35], [7.52, 4.5, 18.84], [3.75, 4.48, 18.89], [3.76, 1.05, 20.6], [7.51, 1.07, 20.6], [1.85, 3.91, 22.09], [5.66, 3.96, 22.1], [7.52, 10.34, 2.03], [3.75, 10.28, 2.05], [5.65, 7.45, 3.45], [9.4, 7.45, 3.48], [5.65, 10.87, 5.25], [9.4, 10.87, 5.26], [3.76, 8.0, 6.73], [7.53, 8.02, 6.76], [7.52, 11.46, 8.52], [3.77, 11.44, 8.5], [9.43, 8.63, 9.99], [5.64, 8.6, 10.0], [3.74, 10.23, 10.73], [9.56, 11.91, 12.02], [5.5, 11.89, 12.07], [5.63, 8.38, 14.08], [9.4, 8.5, 14.14], [7.49, 11.29, 15.53], [3.76, 11.27, 15.58], [7.52, 7.87, 17.33], [3.76, 7.86, 17.35], [9.38, 10.73, 18.82], [5.64, 10.72, 18.85], [5.64, 7.29, 20.59], [9.4, 7.3, 20.59], [3.73, 10.14, 22.09], [7.54, 10.19, 22.1], [2.0, 4.06, 10.82]]}, "notes_on_the_results": {"doubts": ["For Ni in place of Co, with one Co vacancy, at the boundary: its route along [1-10] passes a form with an atom on another element's site, and such routes weren't sought systematically.", "For Ni in place of Co, with one Co vacancy, at the boundary: its route along [33-2] passes a form with an atom on another element's site, and such routes weren't sought systematically."]}, "run_times": ["search for forms and paths on the learned potential PET-MAD (179 atoms): 18,377 s on 16 vCPUs (AMD EPYC 9755).", "r²SCAN relaxations of forms, paths and saddles in the DFT code, 19 runs (179 atoms): 19 to 367 s each on one H100.", "force constants on the learned potential PET-MAD, from which DFT's optimiser starts, 18 runs (179 atoms): 87 to 686 s each on 8 vCPUs (AMD EPYC 9755).", "search for forms and paths on the learned potential PET-MAD, 12 runs (95 to 179 atoms): 2 to 3,775 s each on 8 vCPUs (AMD EPYC 9755).", "r²SCAN single point, with a search for lower electronic states, in the DFT code, 26 runs (95 to 180 atoms): 22 to 112 s each on one H100.", "PBEsol stresses of the perfect crystal, for its lattice, in the DFT code (3 atoms): 6 s on 16 vCPUs (AMD EPYC).", "PBEsol single point, with a search for lower electronic states, in the DFT code, 10 runs (95 to 180 atoms): 16 to 53 s each on one H100.", "RPBE stresses of the perfect crystal, for its lattice, in the DFT code (3 atoms): 6 s on 16 vCPUs (AMD EPYC).", "RPBE single point, with a search for lower electronic states, in the DFT code, 9 runs (95 to 179 atoms): 16 to 44 s each on one H100.", "RPBE single point, with a search for lower electronic states, in the DFT code (180 atoms): 26 s on one H200.", "r²SCAN relaxations of forms, paths and saddles in the DFT code, 16 runs (95 atoms): 285 to 1,459 s each on 8 vCPUs (AMD EPYC 9755).", "r²SCAN single point, with a search for lower electronic states, in the DFT code (96 atoms): 340 s on 8 vCPUs (AMD EPYC).", "PBEsol single point, with a search for lower electronic states, in the DFT code (96 atoms): 149 s on 8 vCPUs (AMD EPYC).", "RPBE single point, with a search for lower electronic states, in the DFT code (96 atoms): 137 s on 8 vCPUs (AMD EPYC)."]}